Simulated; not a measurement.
{"formula": "ScMgZrZn", "space_group": "F-43m", "property": "plasma frequency and Fermi velocity", "method": {"name": "r²SCAN", "program": "The DFT code and BoltzTraP2 26.3.1", "known_error": "In our tests on 28 metals, its plasma frequencies missed the measured ones by 13% in the median and were mostly too high, most of all in the magnets Fe and FeSn, at 1.7 and 2.6 times the measured."}, "notes": ["BoltzTraP2 interpolated the bands from 135 irreducible k-points. The sums over the Fermi surface are at 300 K, without spin–orbit coupling. The plasma frequency is Drude's, unscreened. All electrons are taken to have one mean free path λ, which isn't calculated. Correlations that make electrons heavier are left out.", "These are the figures of the magnetic order that is given, and can change much with that order."], "caution": "The crystal's structure or ground state is in some doubt; see the notes after the results.", "values": {"plasma_frequency_eV": 2.47, "rms_fermi_velocity_1e5_m_per_s": 2.89, "resistivity_times_mean_free_path_1e-16_ohm_m2": 25.1}, "structure": {"cell": {"a": 6.848}, "sites": [["Sc", "4a", 0, 0, 0], ["Mg", "4c", 0.25, 0.25, 0.25], ["Zr", "4b", 0.5, 0.5, 0.5], ["Zn", "4d", 0.75, 0.75, 0.75]], "relaxed_in": "r²SCAN", "starting_structure": "a calculated one from the Alexandria database"}, "ground_state": {"method": "r²SCAN", "program": "dft", "energy_above_hull_meV_per_atom": 103, "magnetic_order": "antiferromagnetic"}, "notes_on_the_results": {"notes": ["On their own k-mesh, these sums have 0.56 states per eV and atom at the Fermi level.", "The remaining notes are on the crystal's structure and ground state.", "Only some starts reach its moments, and DFT often gives such a metal moments that the real one lacks, so this one's may not be real."]}, "run_times": {"this_property": ["r²SCAN single point with band energies, 3 runs (8 atoms, 1,372 k-points, spin-polarised): from 34 s (bands at 135 k-points) to 1.9 min (bands at 320 k-points) on 16 vCPUs (Intel Xeon), summing to 3.2 min.", "BoltzTraP2, band interpolation and Boltzmann transport, 2 runs (8 atoms, 12 bands): 3 s (135 irreducible k-points) and 5 s (60 irreducible k-points) on 4 vCPUs (AMD EPYC).", "Together these used 52 vCPU-minutes."]}}